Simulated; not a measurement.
{"formula": "AgAlTeSe", "space_group": "I2_12_12_1", "property": "point defect", "of": {"defect": "Ag vacancy"}, "method": {"name": "HSE06 supercell at one k-point, with the atoms held where r²SCAN+rVV10 left them after a search in PBEsol, and corrected for its size", "program": "VASP 6.6.1, with our DFT code for the band gap and the permittivities, and pydefect 0.10.1 for the correction"}, "notes": ["Charges from +1 to −1 were calculated, in a supercell of 48 atoms whose images lie 11.4 Å apart. There, at one mean-value k-point, away from Γ, VASP relaxed six defect structures with PBEsol, and then, with r²SCAN+rVV10, the best at each charge that the defect held. A relaxation stops, often at its first step in the second functional, once it is predicted to gain under 4 meV more in the first or 8 meV in the second, and that gain is counted. One that runs out of steps may have up to 50 meV left. The size correction (after Kumagai and Oba) uses a static permittivity of 8.8 to 9.2 by axis.", "A shallow level's depth isn't the hybrid's own, since the model takes its mass and permittivity from the study in r²SCAN.", "The remaining notes are on the crystal's structure and ground state.", "r²SCAN+rVV10 puts Cu's and Ag's filled d levels too high, so such a compound's gap is typically 0.6 to 1.1 eV too narrow, and can close.", "With spin–orbit coupling a gap in r²SCAN+rVV10 is usually too narrow, so it needn't be nearer the real one than the gap without."], "caution": "Some of these results are doubtful; see the notes after them.", "values": {"host_band_gap_eV": 2.07, "stable_charges": [0, -1], "transition_levels": [{"charges": "0/-1", "above_valence_band_eV": 0.1, "below_conduction_band_eV": 1.97, "kind": "shallow acceptor"}]}, "structure": {"cell": {"a": 6.078, "b": 6.281, "c": 11.382}, "sites": [["Ag", "4c", 0, 0.25, 0.1107], ["Al", "4c", 0, 0.25, 0.6164], ["Te", "4a", 0.7328, 0, 0.25], ["Se", "4b", 0.25, 0.9593, 0]], "relaxed_in": "r²SCAN+rVV10", "starting_structure": "a calculated one, made by putting other elements into a structure from the Materials Project or the Crystallography Open Database and relaxing it with the learned potential PET-OMat"}, "ground_state": {"method": "r²SCAN+rVV10", "program": "our DFT code", "energy_above_hull_meV_per_atom": 27, "magnetic_order": "none"}, "notes_on_the_results": {"notes": ["VASP then ran HSE06 on two of the defect's structures and on the perfect cell, with the atoms held. Those are the states that were stable in r²SCAN or might become so, and the hybrid hasn't tested any other charge. The valence-band top is the perfect cell's highest level, moved by r²SCAN's step from its k-point to the true top, and the gap of 2.1 eV is HSE06's by our DFT code. These values leave out spin–orbit coupling, which narrows the ground state's gap by 0.14 eV.", "As the Fermi level rises through the gap, the defect's charge goes from 0 to −1. (0/−1) is shallow: no deeper state of its hole was found, and a hydrogen-like model with a calculated band mass of 0.57 free-electron masses binds it by roughly 0.095 eV. No positive state was found to be stable in the gap.", "Counting from the valence-band top, the study from r²SCAN+rVV10's energies, in the same gap, has (0/−1) shallow, about 0.095 eV from the valence-band top by a hydrogen-like model.", "At a charge of −1, its 2 nearest Se (at first 2.69 Å away) move about 0.1 Å inwards, and its 2 nearest Te (at first 2.76 Å away) move about 0.3 Å inwards.", "In HSE06 some of the charge is in a band at a charge of 0, so that state is left out.", "These further numbers aren't settled. A state at a charge of 0 isn't counted, since some of the charge is in a band. If it is counted, then by HSE06's own states, at 0 and −1, (0/−1) lies 0.18 eV above the valence-band top. The energy of so spread a hole depends on the cell. At its one k-point, the perfect crystal's highest filled level lies 0.08 eV below the valence-band top, and the hole gains up to 0.10 eV by exchange with itself."], "on_the_method": {"known_error": "This sort of defect wasn't checked systematically, but donors' levels deeper than 0.1 eV were 0.3 eV from measured ones on average, and anion vacancies' 0.5 eV."}}, "run_times": {"this_property": ["Our DFT code, r²SCAN single point, 2 runs (8 atoms): 12 s (48 k-points) and 19 s (180 k-points) on 4 vCPUs (AMD EPYC).", "Our DFT code, r²SCAN single point with band energies, 2 runs (8 atoms, 48 k-points): 9 s (bands at 4 k-points) and 21 s (bands at 76 k-points) on 4 vCPUs (AMD EPYC).", "Our DFT code, HSE06 single point with band energies (8 atoms, 48 k-points, bands at 2 k-points): 57 s on 16 vCPUs (AMD EPYC).", "Our DFT code, r²SCAN single point with band energies (8 atoms, 5×5×5 k-mesh, bands at 4 k-points): 12 s on 4 vCPUs (AMD EPYC).", "Our DFT code, r²SCAN DFPT Γ-point phonons, permittivity and Born charges with their ground state (8 atoms, 72 k-points, 6×6×6 k-mesh for the density and further k-points of its own for the field's response): 56 s on 16 vCPUs (AMD EPYC).", "pydefect, finite-size charge corrections, 6 runs: 2 to 3 s each on 4 vCPUs (Intel Xeon), summing to 13 s.", "Its runs, timed or not, include those on the perfect crystal, and the semilocal search for the defect's structures."]}}